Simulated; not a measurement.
{"formula": "RbTlCaBr6", "space_group": "P-31c", "property": "relaxed structure and formation energy", "method": {"name": "r²SCAN+rVV10", "program": "our DFT code"}, "notes": ["A learned potential took the relaxation's first steps, and DFT finished it. No distortion of lower symmetry was looked for, except any that an order of spins or orbitals brings, so the crystal may be unstable against one.", "The values with spin–orbit coupling rest on a further run, with no atom moved. All the others leave it out. In our tests on six compounds, our DFT code and VASP differed by 0.01 eV per atom on average in the coupling's effect on the formation energy.", "The hull is built from a list of measured and predicted phases of these elements, in the same method. Most of those were relaxed by a learned potential and then loosely by DFT, which in a few left the potential's cell as it was.", "Without spin–orbit coupling, which lowers free atoms of Tl, Pb, Bi and Po, the cohesive energy is too high.", "The formation energy is relative to bcc Rb, hcp Tl, fcc Ca and solid Br₂.", "Our list of phases has no other structure of this formula, so none was compared.", "The gap of a halide in r²SCAN+rVV10 is typically 25 to 35% too narrow, by our tests.", "With spin–orbit coupling a gap in r²SCAN+rVV10 is usually too narrow, so it needn't be nearer the real one than the gap without."], "structure": {"cell": {"a": 7.332, "c": 14.294}, "sites": [["Rb", "2b", 0, 0, 0], ["Tl", "2c", "1/3", "2/3", 0.25], ["Ca", "2d", "2/3", "1/3", 0.25], ["Br", "12i", 0.0121, 0.3818, 0.1355]], "relaxed_in": "r²SCAN+rVV10", "before_relaxation": {"source": "a calculated one from the Alexandria database", "space_group": "P-31c", "cell": {"a": 7.434, "c": 15.19}, "sites": [["Rb", "2b", 0, 0, 0], ["Tl", "2c", "1/3", "2/3", 0.25], ["Ca", "2d", "2/3", "1/3", 0.25], ["Br", "12i", 0.0106, 0.3792, 0.1413]]}}, "values": {"formation_energy_eV_per_atom": -1.46, "energy_above_hull_meV_per_atom": 29, "cohesive_energy_eV_per_atom": 3.05, "band_gap_eV": 2.16, "gap_is_direct": true, "least_direct_gap_eV": 2.16, "density_g_per_cm3": 4.04, "volume_Å3_per_atom": 36.97, "magnetic_order": "none", "formation_energy_with_spin_orbit_eV_per_atom": -1.45, "band_gap_with_spin_orbit_eV": 2.05, "least_direct_gap_with_spin_orbit_eV": 2.05, "dimensions_of_bonding": 3, "is_polar": false, "nearest_neighbours_Å": {"Tl–Br": 2.77, "Ca–Br": 2.88, "Rb–Br": 3.37}, "neighbours": {"Rb": "6 Br at 3.37 Å [RbBr₆ octahedron]", "Tl": "6 Br at 2.77 Å [TlBr₆ octahedron, angles 85 to 98°]", "Ca": "6 Br at 2.88 Å [CaBr₆ octahedron, angles 81 to 98°]", "Br": "1 Tl at 2.77 Å, 1 Ca at 2.88 Å and 1 Rb at 3.37 Å"}, "lowest_mixture_of_other_formulas": [{"formula": "RbCaBr3", "space_group": "Cmcm", "share_of_atoms": 0.556, "formation_energy_eV_per_atom": -2.219, "structure_is_by_analogy": true}, {"formula": "TlBr3", "space_group": "C2/m", "share_of_atoms": 0.444, "formation_energy_eV_per_atom": -0.577, "structure_is_by_analogy": true}], "energy_above_that_mixture_meV_per_atom": 29}, "notes_on_the_results": {"notes": ["Through its 6 Br, Tl shares edges with 3 Ca. Through its 6 Br, Ca shares edges with 3 Tl. That count leaves out Rb.", "No moments survive from a start with parallel spins.", "The band gap is direct, at Γ."], "on_the_method": {"known_error": "On compounds with a large volume per atom in our tests, it missed measured formation enthalpies by 0.06 eV per atom and volumes by 1.7% on average. Its competing phases and elements may have used any of our builds. Put on one zero, their energies agreed within 0.13 meV per atom in nine of ten, but about one magnetic run in fifty ended in another state."}}, "run_times": {"relaxation_and_ground_state": ["The learned potential PET-MAD, first guess at the structure, which DFT may not use (18 atoms): 13 s on 4 vCPUs (AMD EPYC).", "Our DFT code, r²SCAN+rVV10 single point (18 atoms, 32 k-points, spin-polarised): 10 s on 16 vCPUs (Intel Xeon).", "Our DFT code, r²SCAN+rVV10 single point (18 atoms, 12 k-points): 9 s on 4 vCPUs (Intel Xeon).", "Our DFT code, r²SCAN+rVV10 relaxation, 3 runs (18 atoms): from 7 s (32 k-points, 2 steps) to 18 s (32 k-points, 7 steps) on 16 vCPUs (Intel Xeon), summing to 36 s.", "Our DFT code, r²SCAN+rVV10 single point with band energies (18 atoms, 32 k-points, bands at 28 k-points): 13 s on 16 vCPUs (Intel Xeon).", "Our DFT code, r²SCAN+rVV10 single point with band energies (18 atoms, 32 k-points, bands at 4 k-points): 14 s on 4 vCPUs (Intel Xeon).", "Our DFT code, r²SCAN+rVV10+SOC single point with band energies, 2 runs (18 atoms, 12 k-points): 13 s (bands at 6 k-points) and 23 s (with a search for the band edges over many further k-points) on 16 vCPUs (Intel Xeon).", "Together these used 28 vCPU-minutes."]}}